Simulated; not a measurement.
{"formula": "Hf3Zr7", "space_group": "Immm", "property": "optical response and colour of a metal", "method": {"name": "r²SCAN", "program": "dft", "known_error": "In our tests on 21 metals, its reflectance near 633 nm missed the measured one by 4 percentage points in the median, but by 19 to 28 in copper, TiN and AuAl₂, and in an earlier test by 38 in VN."}, "notes": ["The spectrum is that of independent particles, without local fields or spin–orbit coupling. The free electrons' damping isn't calculated, but taken as 0.1 eV. The transitions between bands are smeared by 0.1 eV, and their lifetimes, which would smooth peaks and dips, are left out.", "A reflectance is a flat surface's at normal incidence, and the colour is that of its mirror reflection in daylight. They and ε are means over polarisations. The film is free-standing and has that mean ε, and the sunlight is AM1.5G. The sphere is far smaller than the wavelength, and a value for a range is a mean over photon energy.", "The lowest plasmon is taken as the first energy at which ε₁ rises through zero with an ε₂ under 2, or under 5 if that zero is sharp. The strongest peak of energy loss can lie far higher. Over 8 eV ε₁ often grazes zero, so the plasmon can be many eV wide, and another zero could have counted. Its energy hasn't been tested against measurement."], "structure": {"cell": {"a": 4.917, "b": 6.281, "c": 14.885}, "sites": [["Hf", "2a", 0, 0, 0], ["Hf", "4j", 0.5, 0, 0.2979], ["Zr", "2d", 0.5, 0, 0.5], ["Zr", "4i", 0, 0, 0.2019], ["Zr", "8l", 0, 0.2504, 0.3964]], "relaxed_in": "r²SCAN", "starting_structure": "a calculated one from the Alexandria database"}, "values": {"unscreened_plasma_energy_of_free_electrons_eV": 3.63, "least_unscreened_plasma_energy_over_polarisations_eV": 3.35, "polarisation_of_plasmon_and_onset": "along a", "lowest_plasmon_eV": 16.65, "interband_onset_eV": null, "reflectance_percent": {"450 nm": 54, "550 nm": 56, "633 nm": 58, "650 nm": 58}, "permittivity_at_633_nm": {"ε1": -1.6, "ε2": 23}, "interband_ε2": {"0.5 eV": 85, "0.75 eV": 56, "1 eV": 34, "1.25 eV": 33, "1.5 eV": 27, "2 eV": 23, "3 eV": 16, "5 eV": 7.6}, "plasmonic_quality_−ε1/ε2_at_633_nm": 0.07, "colour_CIELAB": {"L*": 80, "a*": 1, "b*": 2, "C*": 2}, "sunlight_absorbed_by_an_opaque_piece_percent": 39, "daylight_through_a_10_nm_film_percent": 21, "width_of_hyperbolic_range_eV": 0.0, "absorption_of_a_small_sphere_in_water_um2_per_um3": {"400 to 700 nm": 14, "700 to 1350 nm": 4.9}, "mean_interband_ε2_from_800_to_2500_nm": 43}, "ground_state": {"method": "r²SCAN", "program": "dft", "energy_above_hull_meV_per_atom": 90, "magnetic_order": "none"}, "notes_on_the_results": {"notes": ["The free electrons' plasma energy is 3.63 eV (3.8 along a, 3.7 along b and 3.3 along c). The plasmon is given for light polarised along a, where the crystal conducts best. With the transitions between bands, the lowest plasmon lies at 16.65 eV, where that polarisation's ε₁ rises through zero and ε₂, with the free electrons' part, is 0.43.", "For light polarised along a, the ε₂ of the transitions between bands is already over 1 at 0.3 eV, the lowest energy that is looked at, so no onset is given. A clear window, in which it stays under 1 just above the plasmon, is looked for only where the plasmon lies under 5 eV.", "At 633 nm, by axis, ε is −5.1 + 24i along a, 3.1 + 25i along b and −2.7 + 22i along c. Depending on the polarisation, it reflects 61% along a, 55% along b and 58% along c, a contrast of 5 points by the unrounded values.", "The absorption of a small sphere of it in water has no strong, clear peak between 0.5 and 5 eV, but rises to 72 μm² per μm³ by 5 eV. The sphere's plasmon needs ε₁ near −3.5 and a small ε₂.", "From 1.26 eV to 2.10 eV, ε₁ is negative for one polarisation and positive for another, and that is the widest of several such stretches. But to count as hyperbolic it has to be larger in size than ε₂ in both, and no such range is 0.05 eV wide. Within that stretch it comes nearest at 1.75 eV, where ε is −5.4 + 24i along a, 5.6 + 21i along b and −6.5 + 25i along c."]}, "run_times": {"this_property": ["r²SCAN single point with independent-particle optics (10 atoms, 243 k-points, 198 bands, k·p interpolation between the k-points): 2.3 min on 4 vCPUs (Intel Xeon)."]}}